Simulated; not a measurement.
{"formula": "Ag2WS4", "space_group": "P-42m", "property": "band gap", "method": {"name": "HSE06, without phonons or spin–orbit coupling, but for the values that name the coupling", "program": "dft", "known_error": "In our tests on nine compounds of Cu with an early transition metal, HSE06 was usually too wide, by 0.3 eV on average, and in two such oxides of Ag it was within 0.25."}, "notes": ["The change that spin–orbit coupling makes to the gap is from HSE06 made self-consistent with it."], "values": {"band_gap_eV": 1.85, "gap_type": "indirect", "valence_top_at": "M", "conduction_bottom_at": "X", "least_direct_gap_eV": 2.08, "least_direct_gap_at": "M", "band_gap_with_spin_orbit_eV": 1.84, "least_direct_gap_with_spin_orbit_eV": 2.06}, "structure": {"cell": {"a": 5.859, "c": 5.283}, "sites": [["Ag", "2e", 0.5, 0, 0], ["W", "1a", 0, 0, 0], ["S", "4n", 0.2129, 0.2129, 0.2614]], "relaxed_in": "r²SCAN+rVV10", "starting_structure": "a guess, made by putting other elements into another crystal's structure, and relaxing or resizing it with learned potentials"}, "ground_state": {"method": "r²SCAN+rVV10", "program": "dft", "energy_above_hull_meV_per_atom": 128, "band_gap_eV": 1.23, "band_gap_with_spin_orbit_eV": 1.21, "magnetic_order": "none"}, "notes_on_the_results": {"notes": ["The remaining notes are on the crystal's structure and ground state.", "Another structure of this formula, one built by analogy with a form of Cu₂WS₄, in space group I-42m, lies 21 meV per atom below the crystal."]}, "run_times": {"this_property": ["HSE06 single point with band energies, 2 runs (7 atoms): 14 s (36 k-points, bands at 2 k-points) and 25 s (5×5×5 k-mesh, bands at 6 k-points) on 16 vCPUs (AMD EPYC).", "HSE06+SOC single point with band energies (7 atoms, 36 k-points, bands at 2 k-points): 91 s on 16 vCPUs (AMD EPYC).", "Together these used 35 vCPU-minutes."]}}